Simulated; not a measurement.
{"formula": "Hg2PuCl8", "space_group": "P-1", "property": "effective masses", "method": {"name": "r²SCAN+rVV10 without spin–orbit coupling or phonons, as the bare bands' conductivity masses, averaged over each edge's carriers at 300 K", "program": "The DFT code and BoltzTraP2 26.3.1"}, "notes": ["A carrier's mass is the harmonic mean over directions.", "The distance to the next band is the least at one k-point, among the states within 0.1 eV of the edge.", "A density-of-states mass is that of one band with both spins which would hold as many carriers.", "The moments are held in their order, which a real crystal may have lost at 300 K. Another order, even of nearly the same energy, can halve or double a heavy mass.", "In reality an actinide's 5f bands are much changed by spin–orbit coupling and by correlation, which are left out, so the figures for any edge that is made of them are only a rough guide.", "Coordinates of k are in the reciprocal axes of the conventional cell.", "The remaining notes are on the crystal's structure and ground state.", "A partly filled 5f shell has several states in r²SCAN, and a calculation can end in one that is up to 0.1 eV per atom above the lowest, with another gap and another ranking of the magnetic orders.", "r²SCAN puts the filled 5f levels of plutonium too high and the empty ones too low, so the real gap may be much wider than r²SCAN's, as it was by 1.5 to 2 eV in our tests of three dioxides.", "r²SCAN+rVV10 can choose the wrong magnetic order, or give one to a crystal that really has none."], "caution": "Some of these results are doubtful; see the notes after them.", "structure": {"cell": {"a": 7, "b": 6.619, "c": 7.406, "alpha": 92.5, "beta": 99.06, "gamma": 116.08}, "sites": [["Hg", "2i", 0.5026, 0.218, 0.6569], ["Pu", "1a", 0, 0, 0], ["Cl", "2i", 0.2383, 0.2635, 0.2976], ["Cl", "2i", 0.2384, 0.795, 0.0143], ["Cl", "2i", 0.2434, 0.769, 0.5297], ["Cl", "2i", 0.2653, 0.309, 0.815]], "relaxed_in": "r²SCAN+rVV10", "starting_structure": "a calculated one from the Alexandria database"}, "values": {"electron_mass_mₑ": 20, "electron_masses_by_direction_mₑ": {"at 8° from the normal to the bc plane": 10, "at 7° from b": 32, "at 5° from c": 48}, "electron_mass_within_layers_mₑ": 21, "electron_density_of_states_mass_mₑ": 9.9, "effective_density_of_conduction_states_at_300_K_per_cm3": 7.9e+20, "conduction_bottom_at": "zone-boundary point k = (0.5, 0, 0)", "distance_to_the_next_conduction_band_of_its_spin_eV": 0.17, "distance_to_the_conduction_bottom_of_the_other_spin_eV": 1.1, "hole_mass_mₑ": 3.4, "hole_masses_by_direction_mₑ": {"at 7° from the normal to the bc plane": 2.0, "at 19° from [01−1]": 4.3, "at 12° from [011]": 6.7}, "hole_mass_within_layers_mₑ": 3.5, "hole_density_of_states_mass_mₑ": 2.9, "effective_density_of_valence_states_at_300_K_per_cm3": 1.3e+20, "valence_top_at": "zone-boundary point k = (0, 0, 0.5)", "distance_to_the_next_valence_band_of_its_spin_eV": 0.01, "distance_to_the_valence_top_of_the_other_spin_eV": 0.14}, "ground_state": {"method": "r²SCAN+rVV10", "program": "dft", "energy_above_hull_meV_per_atom": 48, "magnetic_order": "ferromagnetic", "kind_of_order_is_decided_in_this_method": false}, "notes_on_the_results": {"notes": ["HSE06 puts the valence top at Γ, so the holes' masses may differ from these.", "The gap of these bands, 1.01 eV, is well under HSE06's, 2.10, so their edges may be other states than the real ones, or have other shapes.", "The remaining notes are on the crystal's structure and ground state.", "The ground state's moments on plutonium are the spins alone, without the orbital moments that spin–orbit coupling brings. The real moments on plutonium, and their order, may be quite different, or they may vanish.", "The magnetic order is undecided, since the lowest states are too close to rank with confidence."], "on_the_method": {"known_error": "We have no test on magnets or on bands as narrow as its electrons' and holes', whose masses depend strongly on the functional, and whose real carriers often hop as small polarons."}}, "run_times": {"this_property": ["r²SCAN+rVV10 single point with band energies, 6 runs (11 atoms, 160 k-points, spin-polarised): from 73 s (bands at 1 k-point) to 3.1 min (bands at 269 k-points) on 16 vCPUs (Intel Xeon), summing to 14 min.", "BoltzTraP2, band interpolation and Boltzmann transport (11 atoms, 10 bands, 634 irreducible k-points): 10 s on 4 vCPUs (Intel Xeon).", "Together these used 3.8 vCPU-hours."]}}